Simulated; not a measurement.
{"material": "Hf0.5Zr0.5O2 with Sr on 6.25% of the cation sites and compensating vacancies on 3.12% of the O sites, as a (001) film at +2% biaxial strain", "series": ["Hf0.5Zr0.5O2 with n Sr on cation sites and n anion vacancies, in a cell of 32 formula units, as a (001) film at +2% strain: the number n changes", "Hf0.5Zr0.5O2 with 2 Sr on cation sites and 2 anion vacancies, in a cell of 32 formula units, as a (001) film: the strain changes", "Fluorite oxides with 2 Sr on cation sites and 2 anion vacancies, in a cell of 32 formula units, as a (001) film at +2% strain: the host changes", "Hf0.5Zr0.5O2 with 2 X on cation sites and 2 anion vacancies, in a cell of 32 formula units, as a (001) film at +2% strain: the element X changes"], "method": "Plane-wave PAW DFT in our DFT code, with static nuclei, in a neutral periodic cell of 32 formula units, Hf15Zr15Sr2O62. Structures were searched with the learned potential PET-MAD, which also proposed the steps, and relaxed on r²SCAN+rVV10's forces at the k-point (¼, ¼, ¼). Values in r²SCAN, PBEsol and LDA are each relaxed again in that functional, on its own lattice, and HSE06's are single points on the r²SCAN+rVV10 structures. Energies, gaps and charges are taken on four k-points that include Γ, after a search for lower electronic states, which also tries spin in the main method, and in the others if the gap is narrow. A gap is between the last filled and the first empty level there, a defect's included. The smooth cutoff is centred at 570 eV, or 510 eV in HSE06. The film is a bulk cell with no surfaces, whose plane is held at this strain from the same composition's stress-free polar phase (positive is tensile). It can stretch and shear out of that plane. The polar phase's long axis is a, its polar and spacer layers alternate along b, and its polar axis is c. Space groups are those of the pure oxides. Each phase was tested for a plateau by relaxing its atoms further, towards 0.001 eV/Å, and then its cell if they moved, and any fall of over 0.5 meV per formula unit was kept. The cations are in one fixed quasi-random arrangement. Coordinations are Hoppe's effective ones, with their weighted bond lengths. PET-MAD tried each compensating vacancy or guest anion on each site in turn, separately in each stress-free phase. With several such vacancies that reaches only a few of their arrangements, so a phase's lowest one may lie several to tens of meV per formula unit under the one that is given. The search for the tetragonal phase leans against forms in which Hf and Zr lose their eighth bond, and of two searches for a sevenfold phase, one that keeps it whole is preferred to one that half collapses. Each rival phase is clamped to the same plane, in the lowest of the orientations that fit it best. The polar phase has the film's named orientation, and is listed again in its own lowest one, which is the fair match for its rivals. Lattices are in the first one's axes. The orientations that are tried follow the pure phase's shape and symmetry, so with dopants or vacancies an untried one can lie lower. The other methods keep the main one's orientations, which needn't be their lowest, as the functionals differ in how far they favour a denser one. A phase that wasn't found may last in an orientation that fits less well. Two cells' levels are lined up by the mean electrostatic potential at their O atoms. There is no vibrational, surface or interface energy.", "known_errors": ["The checks against measurements give mean differences, for r²SCAN+rVV10 unless another method is named. Our marks were set beforehand. A value's is in brackets, and changes between compositions or stresses have to be within 50% of their size, with 80% going the right way.", "The polar phase's lattice constants, against measured ones of HfO2 with Ce, Y or Zr and of ZrO2: 0.6% off on 16 values (mark 1%). This met our marks.", "The HSE06 gap, against a film of Hf0.5Zr0.5O2: 6% too high on 1 value (mark 10%). This met our marks.", "The tetragonal phase's energy over the monoclinic's at 0 K, against the heats of that change in hot HfO2 and ZrO2: 28% too high on 2 values (mark 30%); the change is 98% off. This missed our marks.", "Whether the dopants with which one lab found a high remanent polarisation (Y, La, Sr, Ba, Nd, Sm and Er) favour polar over monoclinic HfO2, at 6.25%, more than those with a low one (Al, Ga, In, Mg, Co and Ni): 42 of 42 pairs go the right way. This met our marks. The order within either group wasn't tested.", "Which way HfO2's phases move with more Y, Sr, Ba, Mg or Ce, against experiment: 5 of 6 go the right way. This met our marks. The wrong one is Mg's.", "Other dopants weren't checked, nor the effects of vacancies or strain.", "VASP's r²SCAN+rVV10 differs by 6% on 23 energies (of 36 meV per formula unit on average).", "In undoped crystals, on 33 energies (of 47 meV per formula unit on average), the differences from the RPA are 6% for r²SCAN+rVV10, 33% for r²SCAN, 13% for PBEsol, 35% for LDA and 50% for HSE06.", "A doped cell's stress-free phases are searched twice, the second time harder. So a lower form may remain.", "Another quasi-random arrangement of the dopants changed 84 energies between phases by 24% on average, and 28 meV per formula unit at most."], "doubts": ["Some of these results are doubtful; see the notes after them."], "energy_over_the_polar_phase_meV_per_formula_unit": {"monoclinic (P2₁/c)": {"r²SCAN+rVV10": -37.3, "r²SCAN": -52.8, "PBEsol": -53.3, "LDA": -41.9, "HSE06": -62.4, "methods_agree_on_the_sign": "yes"}, "antipolar orthorhombic (Pbca)": {"r²SCAN+rVV10": -38.6, "r²SCAN": -32.2, "PBEsol": -33.8, "LDA": -38.1, "HSE06": -26.4, "methods_agree_on_the_sign": "yes"}, "tetragonal (P4₂/nmc)": {"r²SCAN+rVV10": -6.7, "r²SCAN": -7.2, "PBEsol": -7.8, "LDA": -11.1, "HSE06": -9.6, "methods_agree_on_the_sign": "yes"}, "best-oriented polar": {"r²SCAN+rVV10": -18.6, "r²SCAN": -17.7, "PBEsol": -17.2, "LDA": -17.8, "HSE06": -15.4, "methods_agree_on_the_sign": "yes"}}, "lowest_of_these": {"r²SCAN+rVV10": "antipolar or monoclinic (within 2 meV)", "r²SCAN": "monoclinic", "PBEsol": "monoclinic", "LDA": "monoclinic", "HSE06": "monoclinic"}, "changes": {"from": "Hf0.5Zr0.5O2 with Sr on 6.25% of the cation sites and compensating vacancies on 3.12% of the O sites, as a (001) film at 0% biaxial strain", "the monoclinic (P2₁/c) phase's energy over that of the polar phase in the film's named orientation, in meV per formula unit": {"r²SCAN+rVV10": -26.3, "r²SCAN": -29.4, "PBEsol": -27.8, "LDA": -27.6, "HSE06": -31.0, "methods_agree_on_the_sign": "yes"}, "the antipolar orthorhombic (Pbca) phase's energy over that of the polar phase in the film's named orientation, in meV per formula unit": {"r²SCAN+rVV10": -17.1, "r²SCAN": -13.8, "PBEsol": -16.0, "LDA": -18.8, "HSE06": -10.0, "methods_agree_on_the_sign": "yes"}, "the tetragonal (P4₂/nmc) phase's energy over that of the polar phase in the film's named orientation, in meV per formula unit": {"r²SCAN+rVV10": -1.2, "r²SCAN": -3.1, "PBEsol": -0.3, "LDA": 4.1, "HSE06": -1.8, "methods_agree_on_the_sign": "no", "note": "In the other case the tetragonal cell has lost many of its eighth bonds."}, "the best-oriented polar phase's energy over that of the polar phase in the film's named orientation, in meV per formula unit": {"r²SCAN+rVV10": -18.6, "r²SCAN": -17.7, "PBEsol": -17.2, "LDA": -17.8, "HSE06": -15.4, "methods_agree_on_the_sign": "yes"}, "the polar phase's gap, in eV": {"r²SCAN+rVV10": -0.1, "r²SCAN": -0.1, "PBEsol": -0.08, "LDA": -0.09, "HSE06": -0.1, "methods_agree_on_the_sign": "yes"}, "the polar phase's last filled and first empty levels, in eV": {"HSE06": [0.0, -0.11]}}, "phases": {"polar orthorhombic (Pca2₁)": {"search": "PET-MAD relaxed 17 starts, of which 17 kept this phase, and r²SCAN+rVV10 refined 1.", "r²SCAN+rVV10": {"a_b_c_A": [5.38, 5.146, 5.053], "angles_deg": [89.9, 90.1, 90.0], "volume_per_cation_site_A3": 34.98, "by_element": {"Sr": {"coordination": 6.3, "bond_A": 2.472, "bader_charge_e": 1.6}, "Hf": {"coordination": 6.5, "bond_A": 2.136, "bader_charge_e": 2.72}, "Zr": {"coordination": 6.3, "bond_A": 2.146, "bader_charge_e": 2.68}, "O": {"coordination": 3.2, "bond_A": 2.145, "bader_charge_e": -1.36}}, "mean_anion_shifts_from_fluorite_A": {"tetragonal_along_a": 0.367, "polar_along_c": 0.253, "antipolar_along_c": 0.259}, "mean_stress_in_the_plane_GPa": 7.5, "rms_shift_from_the_pure_phase_A": 0.15}, "r²SCAN": {"a_b_c_A": [5.396, 5.159, 5.072], "angles_deg": [89.8, 90.1, 90.0]}, "PBEsol": {"a_b_c_A": [5.371, 5.141, 5.045], "angles_deg": [89.8, 90.1, 90.0]}, "LDA": {"a_b_c_A": [5.324, 5.102, 4.996], "angles_deg": [89.9, 90.1, 90.0]}, "gap_eV": {"r²SCAN+rVV10": 3.91, "r²SCAN": 3.96, "PBEsol": 3.47, "LDA": 3.43, "HSE06": 5.01}, "lowest_sites_found": [{"what": "anion vacancy", "bonded_sites": ["Hf", "Sr", "Zr"], "nearest_dopant_A": 2.1, "nearest_vacancy_A": 7.1}, {"what": "anion vacancy", "bonded_sites": ["Hf", "Sr", "Zr"], "nearest_dopant_A": 2.1, "nearest_vacancy_A": 7.1}]}, "monoclinic (P2₁/c)": {"search": "PET-MAD relaxed 22 starts, of which 22 kept this phase, and r²SCAN+rVV10 refined 4.", "r²SCAN+rVV10": {"a_b_c_A": [5.38, 5.146, 5.152], "angles_deg": [90.1, 99.2, 90.0], "volume_per_cation_site_A3": 35.21, "by_element": {"Sr": {"coordination": 5.7, "bond_A": 2.404, "bader_charge_e": 1.6}, "Hf": {"coordination": 6.5, "bond_A": 2.118, "bader_charge_e": 2.71}, "Zr": {"coordination": 6.4, "bond_A": 2.132, "bader_charge_e": 2.67}, "O": {"coordination": 3.3, "bond_A": 2.131, "bader_charge_e": -1.35}}, "mean_stress_in_the_plane_GPa": -0.9}, "r²SCAN": {"a_b_c_A": [5.396, 5.159, 5.17], "angles_deg": [90.1, 99.3, 90.0]}, "PBEsol": {"a_b_c_A": [5.371, 5.141, 5.154], "angles_deg": [90.1, 99.5, 90.0]}, "LDA": {"a_b_c_A": [5.324, 5.102, 5.113], "angles_deg": [90.1, 99.6, 90.0]}, "gap_eV": {"r²SCAN+rVV10": 4.2, "r²SCAN": 4.25, "PBEsol": 3.72, "LDA": 3.66, "HSE06": 5.28}, "last_filled_and_first_empty_levels'_shifts_from_the_polar_phase_eV": {"HSE06": [0.04, 0.32]}, "lowest_sites_found": [{"what": "anion vacancy", "bonded_sites": ["Hf", "Sr", "Zr"], "nearest_dopant_A": 2.1, "nearest_vacancy_A": 7.5}, {"what": "anion vacancy", "bonded_sites": ["Hf", "Sr", "Zr"], "nearest_dopant_A": 2.1, "nearest_vacancy_A": 7.5}]}, "antipolar orthorhombic (Pbca)": {"search": "PET-MAD relaxed 18 starts, of which 18 kept this phase, and r²SCAN+rVV10 refined 1.", "r²SCAN+rVV10": {"a_b_c_A": [5.38, 5.146, 4.952], "volume_per_cation_site_A3": 34.28, "by_element": {"Sr": {"coordination": 6.0, "bond_A": 2.477, "bader_charge_e": 1.6}, "Hf": {"coordination": 6.6, "bond_A": 2.133, "bader_charge_e": 2.72}, "Zr": {"coordination": 6.5, "bond_A": 2.152, "bader_charge_e": 2.68}, "O": {"coordination": 3.3, "bond_A": 2.144, "bader_charge_e": -1.36}}, "mean_stress_in_the_plane_GPa": 5.1}, "r²SCAN": {"a_b_c_A": [5.396, 5.159, 4.97]}, "PBEsol": {"a_b_c_A": [5.371, 5.141, 4.948]}, "LDA": {"a_b_c_A": [5.324, 5.102, 4.904]}, "gap_eV": {"r²SCAN+rVV10": 4.38, "r²SCAN": 4.39, "PBEsol": 3.85, "LDA": 3.84, "HSE06": 5.49}, "last_filled_and_first_empty_levels'_shifts_from_the_polar_phase_eV": {"HSE06": [-0.15, 0.34]}, "lowest_sites_found": [{"what": "anion vacancy", "bonded_sites": ["Hf", "Sr", "Zr"], "nearest_dopant_A": 2.0, "nearest_vacancy_A": 6.6}, {"what": "anion vacancy", "bonded_sites": ["Hf", "Hf", "Sr"], "nearest_dopant_A": 2.0, "nearest_vacancy_A": 6.6}]}, "tetragonal (P4₂/nmc)": {"search": "PET-MAD relaxed 17 starts, of which 17 kept this phase, and r²SCAN+rVV10 refined 1.", "r²SCAN+rVV10": {"a_b_c_A": [5.38, 5.146, 5.053], "angles_deg": [89.9, 89.7, 90.0], "volume_per_cation_site_A3": 34.97, "by_element": {"Sr": {"coordination": 6.6, "bond_A": 2.5, "bader_charge_e": 1.61}, "Hf": {"coordination": 6.2, "bond_A": 2.126, "bader_charge_e": 2.72}, "Zr": {"coordination": 6.4, "bond_A": 2.153, "bader_charge_e": 2.69}, "O": {"coordination": 3.2, "bond_A": 2.146, "bader_charge_e": -1.36}}, "mean_stress_in_the_plane_GPa": 6.9, "rms_shift_from_the_pure_phase_A": 0.34, "share_of_Hf_and_Zr_with_eight_bonds_of_those_that_vacancies_allow": 0.27}, "r²SCAN": {"a_b_c_A": [5.396, 5.159, 5.069], "angles_deg": [89.8, 89.9, 90.0]}, "PBEsol": {"a_b_c_A": [5.371, 5.141, 5.044], "angles_deg": [89.9, 89.7, 90.0]}, "LDA": {"a_b_c_A": [5.324, 5.102, 4.997], "angles_deg": [89.9, 89.5, 90.0]}, "gap_eV": {"r²SCAN+rVV10": 4.45, "r²SCAN": 4.51, "PBEsol": 3.95, "LDA": 3.91, "HSE06": 5.59}, "last_filled_and_first_empty_levels'_shifts_from_the_polar_phase_eV": {"HSE06": [-0.08, 0.5]}, "lowest_sites_found": [{"what": "anion vacancy", "bonded_sites": ["Hf", "Sr", "Zr", "Zr"], "nearest_dopant_A": 2.1, "nearest_vacancy_A": 3.3}, {"what": "anion vacancy", "bonded_sites": ["Hf", "Hf", "Sr", "Zr"], "nearest_dopant_A": 2.1, "nearest_vacancy_A": 3.3}]}, "best-oriented polar": {"search": "PET-MAD relaxed 18 starts, of which 18 kept this phase, and r²SCAN+rVV10 refined 2.", "r²SCAN+rVV10": {"a_b_c_A": [5.38, 5.146, 4.995], "volume_per_cation_site_A3": 34.58, "by_element": {"Sr": {"coordination": 6.2, "bond_A": 2.466, "bader_charge_e": 1.6}, "Hf": {"coordination": 6.5, "bond_A": 2.131, "bader_charge_e": 2.72}, "Zr": {"coordination": 6.3, "bond_A": 2.143, "bader_charge_e": 2.68}, "O": {"coordination": 3.2, "bond_A": 2.14, "bader_charge_e": -1.36}}, "mean_stress_in_the_plane_GPa": 4.5}, "r²SCAN": {"a_b_c_A": [5.396, 5.159, 5.013], "angles_deg": [89.9, 90.0, 90.0]}, "PBEsol": {"a_b_c_A": [5.371, 5.141, 4.991], "angles_deg": [89.8, 90.0, 90.0]}, "LDA": {"a_b_c_A": [5.324, 5.102, 4.946], "angles_deg": [89.9, 90.0, 90.0]}, "gap_eV": {"r²SCAN+rVV10": 4.02, "r²SCAN": 4.06, "PBEsol": 3.56, "LDA": 3.53, "HSE06": 5.12}, "last_filled_and_first_empty_levels'_shifts_from_the_polar_phase_eV": {"HSE06": [-0.03, 0.08]}}, "non-polar orthorhombic (Pbcn)": {"not_found": "It wasn't found without stress, so it wasn't tried as a film."}}, "r²SCAN+rVV10_structure_of_the_polar_phase": {"cell_A": [[10.76, 0.0, 0.0], [0.0, 10.293, 0.0], [-0.012, 0.021, 10.106]], "fractional_positions": {"Sr": "0.0004 0.9927 0.9989; 0.2491 0.4937 0.2454", "Hf": "0.0167 0.0103 0.5000; 0.9790 0.2478 0.7529; 0.0214 0.5039 0.4975; 0.9904 0.7403 0.2547; 0.2650 0.2394 0.5047; 0.2696 0.7431 0.4971; 0.4992 0.2365 0.2612; 0.4846 0.2452 0.7509; 0.5090 0.5088 0.9966; 0.5137 0.5130 0.4971; 0.4860 0.7464 0.2516; 0.7353 0.0116 0.7486; 0.7612 0.2477 0.0011; 0.7680 0.2435 0.5012; 0.7476 0.7376 0.0106", "Zr": "0.9827 0.2455 0.2500; 0.0122 0.5158 0.0041; 0.9916 0.7308 0.7298; 0.2308 0.0117 0.2553; 0.2345 0.0034 0.7451; 0.2547 0.2329 0.9795; 0.2353 0.5070 0.7521; 0.2674 0.7467 0.0026; 0.5127 0.0136 0.0035; 0.5181 0.0081 0.5024; 0.4847 0.7441 0.7494; 0.7433 0.0106 0.2453; 0.7371 0.5112 0.2577; 0.7322 0.5092 0.7510; 0.7665 0.7478 0.5019", "O": "0.1479 0.1585 0.1318; 0.1113 0.1452 0.3771; 0.1380 0.1380 0.6216; 0.1178 0.1568 0.8647; 0.0498 0.4093 0.1725; 0.1722 0.3972 0.4480; 0.0640 0.4127 0.6856; 0.1865 0.4163 0.9432; 0.1230 0.6657 0.1157; 0.1135 0.6464 0.3800; 0.1401 0.6418 0.6216; 0.1082 0.6417 0.8676; 0.0744 0.9108 0.2111; 0.1887 0.9155 0.4435; 0.0630 0.9086 0.6846; 0.1917 0.9020 0.9166; 0.3914 0.1409 0.1212; 0.3679 0.1152 0.3727; 0.3925 0.1126 0.6234; 0.3634 0.1043 0.8704; 0.4208 0.3527 0.4143; 0.3153 0.3387 0.6817; 0.4247 0.3471 0.9224; 0.3978 0.6272 0.1162; 0.3778 0.6230 0.3800; 0.3861 0.6061 0.6258; 0.3607 0.6128 0.8736; 0.3280 0.8590 0.1720; 0.4335 0.8525 0.4233; 0.3224 0.8420 0.6724; 0.4428 0.8484 0.9225; 0.6373 0.1432 0.1275; 0.6207 0.1412 0.3784; 0.6398 0.1465 0.6273; 0.6068 0.1425 0.8776; 0.5354 0.4059 0.1719; 0.6717 0.4031 0.4240; 0.5656 0.4102 0.6763; 0.6765 0.4129 0.9271; 0.6343 0.6360 0.1306; 0.6161 0.6459 0.3776; 0.6375 0.6420 0.6268; 0.6097 0.6442 0.8784; 0.5794 0.9047 0.1707; 0.6861 0.9080 0.4224; 0.5731 0.9081 0.6750; 0.7015 0.9107 0.9254; 0.8765 0.1266 0.1298; 0.8651 0.1074 0.3787; 0.8898 0.1131 0.6239; 0.8502 0.1272 0.8664; 0.8022 0.3499 0.1757; 0.9231 0.3484 0.4244; 0.8141 0.3477 0.6729; 0.9224 0.3583 0.9207; 0.8787 0.6122 0.1247; 0.8635 0.6125 0.3746; 0.8871 0.6033 0.6222; 0.8628 0.6485 0.8754; 0.8343 0.8532 0.1565; 0.9338 0.8421 0.4338; 0.8230 0.8471 0.6804"}}, "notes_on_the_results": {"doubts": ["The cell that is listed as tetragonal is so only on average. It has distorted with the cell's own period, and only 27% of the Hf and Zr that could have eight bonds keep them. An undistorted tetragonal phase would lie higher."]}, "run_times": ["one phase's search with PET-MAD, and its r²SCAN+rVV10 relaxations in our DFT code, 4 runs (94 atoms): 1,216 to 1,786 s each on 4 vCPUs (AMD EPYC).", "one phase's search with PET-MAD, and its r²SCAN+rVV10 relaxations in our DFT code, 6 runs (94 atoms): 1,747 to 6,444 s each on 8 vCPUs (AMD EPYC, Intel Xeon).", "tighter r²SCAN+rVV10 relaxations of the phases in our DFT code, 6 runs (94 atoms): 55 to 80 s each on 8 vCPUs (AMD EPYC, AMD EPYC 9755).", "one phase's r²SCAN+rVV10 relaxations in our DFT code as a clamped film, with starts and steps from PET-MAD, 5 runs (94 atoms): 163 to 497 s each on 8 vCPUs (AMD EPYC, AMD EPYC 9755, Intel Xeon).", "r²SCAN+rVV10 single points in our DFT code, with a search for lower electronic states and Bader charges (94 atoms): 1,742 s on 8 vCPUs (AMD EPYC 9755).", "the phases, bands and saddle relaxed again in r²SCAN, in our DFT code, with steps from PET-MAD (94 atoms): 1,046 s on 8 vCPUs (AMD EPYC 9755).", "tighter r²SCAN relaxations of the phases in our DFT code (94 atoms): 464 s on 8 vCPUs (AMD EPYC 9755).", "r²SCAN single points in our DFT code, with a search for lower electronic states (94 atoms): 983 s on 8 vCPUs (AMD EPYC 9755).", "the phases, bands and saddle relaxed again in PBEsol, in our DFT code, with steps from PET-MAD (94 atoms): 555 s on 8 vCPUs (AMD EPYC 9755).", "tighter PBEsol relaxations of the phases in our DFT code (94 atoms): 224 s on 8 vCPUs (AMD EPYC 9755).", "PBEsol single points in our DFT code, with a search for lower electronic states (94 atoms): 184 s on 8 vCPUs (AMD EPYC 9755).", "the phases, bands and saddle relaxed again in LDA, in our DFT code, with steps from PET-MAD (94 atoms): 759 s on 8 vCPUs (AMD EPYC 9755).", "tighter LDA relaxations of the phases in our DFT code (94 atoms): 288 s on 8 vCPUs (AMD EPYC 9755).", "LDA single points in our DFT code, with a search for lower electronic states (94 atoms): 203 s on 8 vCPUs (AMD EPYC 9755).", "HSE06 single points in our DFT code, with a search for lower electronic states, 2 runs (94 atoms): 14 to 67 s each on one H100."]}